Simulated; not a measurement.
{"formula": "Ca2GeSi", "space_group": "P2_1/m", "property": "orbital make-up of the electronic states", "method": {"name": "r²SCAN, with Löwdin's projections of the states", "program": "our DFT code", "known_error": "In our tests on 61 crystals, our DFT code and VASP agreed within 0.05 eV on a centre and 1 point on a share nine times in ten, but another choice of orbitals often changes a share by 10 to 60% of itself, and typically moves a centre by 0.1 eV, or by 0.3 for an early metal's d and 0.7 for a metal's p."}, "notes": ["Our DFT code projects the states on free atoms' orbitals, made orthogonal by Löwdin's method, and our own script averages over energy, so counts and shares are approximate.", "A shell's centre is the mean energy of the middle 80% of its filled states, over all its element's atoms, and its marks are the means around their 10% and 90% points. Its count includes its share of the bonds, so a formally empty shell has one too.", "Energies are from the Fermi level, and states are counted down to −17 eV. A shell may have gaps between its marks, so its centre is a mean and needn't be a level. Weight in a distant band can pull a mark far out, and the centre too.", "Densities of states are of both spins, and are converged to about 5%, except beside narrow peaks and in dips. Those at the Fermi level are averaged over about 0.1 eV, so beside a steep edge they take in its tail.", "The rest of the states lies in shells that aren't named, such as most elements' outer s, or in no orbital, as between the atoms. Most metals' empty p shells aren't projected on, so their neighbours' counts and shares take in part of that weight.", "The empty d shell of Ca is projected on for the shares, and not for the counts.", "The d shell of Ca is wide enough to take in part of the neighbours' states, so its weight at the Fermi level can be too high."], "values": {"filled_shells": {"Ge 4s": {"electrons_per_atom": 1.6, "centre_eV": -8.87, "lower_mark_eV": -10.8, "upper_mark_eV": -4.8}, "Ge 4p": {"electrons_per_atom": 3.6, "centre_eV": -2.83, "lower_mark_eV": -6.2, "upper_mark_eV": -1.1}, "Si 3p": {"electrons_per_atom": 3.6, "centre_eV": -2.71, "lower_mark_eV": -6.2, "upper_mark_eV": -1.1}}, "states_at_the_fermi_level_per_eV_per_atom": 0.36, "mean_states_per_eV_per_atom_in_ranges_from_the_fermi_level": {"−1.5 to 0 eV": 0.28, "−0.3 to 0 eV": 0.27, "0 to 0.3 eV": 0.51, "0 to 1.5 eV": 0.53}, "shares_at_the_fermi_level_percent": {"Ca 3d": 56, "Si 3p": 14, "Ge 4p": 14, "Ge 4s": 2, "the rest": 14}, "states_at_the_fermi_level_per_eV_per_atom_of_its_element": {"Ca 3d": 0.4, "Ge 4s": 0.03, "Ge 4p": 0.2, "Si 3p": 0.21}}, "structure": {"cell": {"a": 5.83, "b": 3.951, "c": 8.688, "beta": 105.19}, "sites": [["Ca", "2e", 0.2041, 0.25, 0.4304], ["Ca", "2e", 0.7082, 0.25, 0.9324], ["Ge", "2e", 0.6399, 0.25, 0.2864], ["Si", "2e", 0.143, 0.25, 0.7853]], "relaxed_in": "r²SCAN", "starting_structure": "a calculated one from the Alexandria database"}, "ground_state": {"method": "r²SCAN", "program": "our DFT code", "energy_above_hull_meV_per_atom": 6, "magnetic_order": "none"}, "notes_on_the_results": {"notes": ["Within 1.5 eV of the Fermi level the density of states, per eV and atom and averaged over about 0.1 eV, is highest (0.56) at +0.70 eV. Within 1.5 eV of the Fermi level it is lowest (0.15) at −0.50 eV."]}, "run_times": {"this_property": ["Our DFT code, r²SCAN single point with density of states, 2 runs (8 atoms, 315 k-points, 1,632-point k-mesh for the density of states): 25 s each on 16 vCPUs (AMD EPYC).", "Of these, the runs added for the analysis of the shells (methods run: r²SCAN) used 6.7 vCPU-minutes.", "Of these, the runs added for the analysis of the Fermi level (methods run: r²SCAN) used 6.7 vCPU-minutes.", "A calculation may also rest on runs that weren't added for it."]}}